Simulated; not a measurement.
{"step": "CH2CHCCH* → CHCHCCH* + H*", "face": "Mo(110)", "about": "Part of a network of reactions for the thermal atomic layer deposition of Mo on itself. The slab was cut from the crystal at rev-vdW-DF2's lattice (a = 3.149 Å), and is 6.7 Å thick, with its lowest 50% of atoms held. In rev-vdW-DF2's tests of this slab with Cl, CO and an adatom, a finer k-mesh than the energies' moved an energy of adsorption by up to 0.03 eV (1.5%), a wider cell (where the site was the same) by 0.02 eV (0.8%), and more held layers by 0.02 eV (0.9%), where the percentages are of those energies' mean size. ", "method": "Plane-wave PAW DFT in our DFT code. rev-vdW-DF2 made the structures and vibrations, from starts that learned potentials proposed, and r²SCAN+rVV10, optB88-vdW and RPBE are single points on those structures. optB88-vdW is close kin to rev-vdW-DF2, so their agreement shows little, and RPBE has no dispersion, so it binds large fragments too weakly. A star marks what is adsorbed. Each fragment is alone in its cell on a clean face, where a film that grows is crowded and rough. Energies are electronic, with no zero-point energy unless they say so. The slab is Mo64, with its lowest 32 atoms held, in a cell of 1.12 nm² by 22.5 Å, with a dipole correction. Its k-mesh is 2×2 shifted for structures and 3×3 for energies, which are extrapolated from a Gaussian smearing of 0.2 eV. Each energy had a search for lower electronic states. rev-vdW-DF2's also tested for a magnet, and the other methods have spin only where it found one. Wavenumbers are with the slab held still, so by the reduced mass the stretch of a bond to one of its atoms is too low, by up to about half where that atom is much the lighter. Reactants and products are each at their lowest found, and apart, from runs that aren't among those timed here. Free molecules and solids were relaxed in rev-vdW-DF2 too, in cells and meshes of their own, and each method has one cutoff for them and the slab. Atoms count as bonded within 1.22 times the sum of their covalent radii plus 0.1 Å, and hollows of different stacking aren't told apart.", "search": "The learned potential PET-MAD began 18 scans and 40 guesses with the bonds half made, and refined the lowest, which it also tried at 24 other places. Another learned potential climbed from 32 copies of the lowest tops. DFT tried 2 of the lowest paths, and a lower one may exist. Moves between sites and conformers are taken to be faster than the step. One calculator jumped between all these structures, which is the likely cause of any warning on its trajectory's energy.", "known_errors": ["Against 15 barriers of small molecules on Ru, Rh, Ir and NiAl, derived from measurements (three are those of functionals that match molecular beams, one of them RPBE), the mean absolute error was 0.41 eV (46% of the mean size) in rev-vdW-DF2, 0.50 (55%) in r²SCAN+rVV10, 0.35 (39%) in optB88-vdW and 0.16 (18%) in RPBE. On average rev-vdW-DF2 put the 7 from the gas 0.56 eV (77%) too low, the 5 splittings on the surface 0.29 eV (31%) too low and the 3 recombinations 0.28 eV (22%) too high. In rev-vdW-DF2, 29 differences between them of over 0.2 eV (0.87 on average) were 58% off, and 86% had the right sign. So rev-vdW-DF2 missed our pass mark (0.2 eV and 25%, with differences under 50% off and 85% right in sign). RPBE met it. Trends between faces are barely tested. No measured case had a halogen, a precursor or a large ligand, or was on Mo or a silicide.", "A random 162 steps were searched again on PET-MAD alone, about three times as hard and from another seed. In rev-vdW-DF2 its top was over 0.1 eV lower (about 14% of a typical barrier) in 24, and that much higher in 11. Only 10 of the lower ones were converged saddles that lead to the products, and those were at most 0.5 eV lower.", "As a test of the program alone, VASP made r²SCAN+rVV10 single points on the same structures for 1099 steps of smaller fragments without spin. Its barriers differed from our DFT code's by a mean 0.004 eV (0.6% of their mean size), and by at most 0.03."], "outcome": "The top is a saddle that was converged on DFT's forces, with a negative curvature along its mode. DFT relaxations from its two sides gave the structures before and after it. Those could stop at 0.05 eV/Å, so either may be a shelf and no true minimum.", "top_above_the_reactants_eV": {"rev-vdW-DF2": 0.51, "r²SCAN+rVV10": 0.54, "optB88-vdW": 0.54, "RPBE": 0.55, "range": "0.04 eV, 7% of their mean size (0.03 eV without RPBE)"}, "top_above_the_free_molecule_eV": {"rev-vdW-DF2": -4.4, "r²SCAN+rVV10": -4.82, "optB88-vdW": -4.09, "RPBE": -3.06, "range": "1.76 eV, 43% of their mean size (0.73 eV without RPBE)", "signs": "agree"}, "reaction_energy_eV": {"rev-vdW-DF2": -0.33, "r²SCAN+rVV10": -0.38, "optB88-vdW": -0.33, "RPBE": -0.28, "range": "0.10 eV, 30% of their mean size (0.05 eV without RPBE)", "signs": "agree"}, "rates": {"about": "By transition-state theory, at kT/h over the highest in free energy of the top and the two sides, with no tunnelling, diffusion or count of equivalent paths. Where two fragments meet, a constant is per site, and is to be multiplied by both coverages. The adsorbate's atoms vibrate harmonically on a rigid slab, with imaginary modes and those under 50 cm⁻¹ raised to that, which understates the entropy of what is loosely bound.", "°C": [200, 300, 400], "forward": {"rev-vdW-DF2_zero_point_change_to_the_top_eV": -0.15, "rev-vdW-DF2_prefactor_over_the_top_at_300_°C_per_s": "1.1e+13", "log10_rate_constant_per_s": {"rev-vdW-DF2": [9.1, 9.9, 10.4], "r²SCAN+rVV10": [8.8, 9.6, 10.2], "optB88-vdW": [8.7, 9.6, 10.1], "RPBE": [8.7, 9.5, 10.1], "range": [0.4, 0.4, 0.3], "range_without_RPBE": [0.4, 0.3, 0.3]}}, "backward": {"rev-vdW-DF2_zero_point_change_to_the_top_eV": -0.03, "rev-vdW-DF2_prefactor_over_the_top_at_300_°C_per_s": "1.3e+13", "log10_rate_constant_per_s": {"rev-vdW-DF2": [4.4, 6.0, 7.1], "r²SCAN+rVV10": [3.6, 5.3, 6.5], "optB88-vdW": [4.1, 5.7, 6.8], "RPBE": [4.4, 6.0, 7.1], "range": [0.8, 0.7, 0.6], "range_without_RPBE": [0.8, 0.7, 0.6]}}, "from_the_gas": {"about": "Of an ideal gas that is trapped at every collision, and then either leaves or takes this step, on 15 sites a nm².", "collisions_per_site_and_s_at_10_Pa": [11000.0, 10000.0, 9400.0], "log10_chance_per_collision": {"rev-vdW-DF2": [0.0, 0.0, 0.0], "r²SCAN+rVV10": [0.0, 0.0, 0.0], "optB88-vdW": [0.0, 0.0, 0.0], "RPBE": [0.0, 0.0, 0.0], "range": [0.0, 0.0, 0.0], "range_without_RPBE": [0.0, 0.0, 0.0]}}}, "in_rev-vdW-DF2": {"apart": {"CH2CHCCH*": "C to 3 Mo (×3); C to 1 Mo; H to 1 Mo", "CHCHCCH*": "C to 3 Mo (×3); C to 1 Mo", "H*": "H to 3 Mo"}, "along_the_path": {"before": {"eV_against_the_top_on_the_structures_mesh": -0.5, "parting_C6–H8_Å": 1.15, "bonded": "C to 3 Mo (×3); C to 1 Mo; H to 1 Mo"}, "top": {"eV_against_the_top_on_the_structures_mesh": 0.0, "parting_C6–H8_Å": 1.61, "bonded": "C to 3 Mo (×3); C to 1 Mo; H to 1 Mo"}, "after": {"eV_against_the_top_on_the_structures_mesh": -0.84, "parting_C6–H8_Å": 2.76, "bonded": "C to 3 Mo (×3); C to 1 Mo; H to 3 Mo"}}, "at_the_top": {"bonds_to_the_slab_Å": {"C1–Mo(s)": [2.19, 2.31, 2.33], "C3–Mo(s)": [2.16, 2.18, 2.42], "C4–Mo(s)": [2.24], "C6–Mo(s)": [2.25, 2.32, 2.43], "H8–Mo(s)": [1.79]}, "own_bonds_Å": {"C1–H2": 1.1, "C1–C3": 1.42, "C3–C4": 1.44, "C4–H5": 1.09, "C4–C6": 1.45, "C6–H7": 1.12}, "bader_charge_e": -1.76, "bader_charges_e": {"C1": -0.57, "H2": 0.06, "C3": -0.57, "C4": -0.1, "H5": 0.06, "C6": -0.51, "H7": 0.03, "H8": -0.16}, "work_function_eV": {"clean": 4.84, "with_it": 4.42}, "d_band_centre_of_the_bonded_atoms_when_clean_eV": -0.21, "largest_move_of_a_slab_atom_Å": 0.13, "wavenumbers_cm-1": "1021i 208 233 300 305 378 398 431 491 551 607 713 754 803 866 1008 1036 1126 1228 1372 1682 2782 2949 3042", "structure_Å": "C1 0.00 0.00 1.61; H2 -0.41 0.23 2.61; C3 1.01 -1.00 1.50; C4 1.86 -1.91 2.21; H5 2.48 -1.63 3.07; C6 1.87 -3.26 1.68; H7 2.52 -3.95 2.27; H8 0.28 -3.49 1.69; Mo(s) -0.46 -1.65 0.04; Mo(s) -1.27 0.93 0.08; Mo(s) 1.47 0.90 0.07; Mo(s) 2.44 -1.70 0.06; Mo(s) 0.60 -4.21 0.08; Mo(s) 3.36 -4.28 0.06"}}, "notes": ["No barrier was sought between the gas and its adsorbed state."], "run_times": ["a search for a fragment's poses with the learned potential PET-MAD (72 atoms): 120 s on 16 vCPUs (AMD EPYC).", "a search for a step's saddles with the learned potential PET-MAD (72 atoms): 350 s on 16 vCPUs (AMD EPYC).", "rev-vdW-DF2 search for a saddle and its ends in our DFT code, with the learned potential PET-MAD choosing the steps (72 atoms): 437 s on 16 vCPUs (AMD EPYC).", "rev-vdW-DF2 relaxation of a slab in our DFT code (64 atoms): 29 s on 16 vCPUs (AMD EPYC).", "rev-vdW-DF2 single point on a slab in our DFT code, with a search for lower electronic states, 3 runs (64 to 72 atoms): 19 to 267 s each on 16 vCPUs (AMD EPYC).", "r²SCAN+rVV10 single point on a slab in our DFT code, with a search for lower electronic states, 2 runs (64 to 72 atoms): 123 to 157 s each on 16 vCPUs (AMD EPYC).", "optB88-vdW single point on a slab in our DFT code, with a search for lower electronic states, 2 runs (64 to 72 atoms): 37 to 60 s each on 16 vCPUs (AMD EPYC).", "RPBE single point on a slab in our DFT code, with a search for lower electronic states, 2 runs (64 to 72 atoms): 32 to 34 s each on 16 vCPUs (AMD EPYC).", "searches for saddles and their ends with a learned potential, and not DFT (72 atoms): 15 s on one shared H100.", "rev-vdW-DF2 force constants of an adsorbate by finite differences in our DFT code, 2 runs (72 atoms): 315 to 357 s each on 16 vCPUs (AMD EPYC)."]}